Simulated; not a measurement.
{"formula": "MnFeAl4", "space_group": "P4/mmm", "property": "surface energy and work function", "of": {"face": "(0 0 1)", "terminations": ["Al, with Fe at 1.29 Å beneath it as cut", "Al, with Mn at 1.44 Å beneath it as cut"]}, "method": {"name": "r²SCAN on a slab", "program": "dft", "known_error": "In our r²SCAN tests on four faces of Fe and Ni, work functions were 0.25 to 1.0 eV too low, and Fe's mean surface energy matched measurement; other magnets' are untested."}, "notes": ["The slab was started in the crystal's magnetic order, and no other was tried at the face.", "The surface stress is rough: in our test on one face of a metal, it went from 0.8 to 1.9 N/m with the mesh and the thickness.", "The moments are sizes, for each element's outermost atoms, however deep those lie. Each is within a sphere whose radius is about 0.4 of its atom's shortest bond, so a change in that bond at the face changes the value by that alone.", "The cut breaks 43.6 Al–Al (2.69 to 2.70 Å), 10.9 Fe–Al (2.90 to 2.93 Å) and 10.9 Mn–Al (3.06 Å) bonds per nm², for the two new faces together.", "The slab's two sides differ, so its energy and stress are their means, and any pair of numbers is in the order of the terminations.", "The slab is bare and stoichiometric. A learned potential (PET-OMat) chose its cut and starting positions, from which r²SCAN relaxed it, with its middle held. A reconstruction may have been missed, and no other thickness was tried.", "The remaining notes are on the crystal's structure and ground state.", "r²SCAN puts the magnetic metals Cr, Fe and Co too low in energy beside many of their compounds, so one that has been made can seem unstable, most of all where that element is among its competing phases.", "r²SCAN can give a metal moments that are too large, or that the real one lacks, and can choose the wrong order."], "values": {"mean_surface_energy_J_per_m2": 1.5, "work_function_eV": [3.34, 4.17], "mean_tensile_surface_stress_averaged_over_directions_N_per_m": 3.0, "outer_atoms_move_out_from_slab_middle_A": [{"Al": 0.05}, {"Al": 0.11}], "moment_within_spheres_of_topmost_atoms_μB": [{"Fe": 1.46, "Mn": 2.9}, {"Fe": 1.04, "Mn": 3.18}], "their_moment_within_spheres_in_the_crystal_μB": [{"Fe": 0.97, "Mn": 2.89}, {"Fe": 0.97, "Mn": 2.89}]}, "structure": {"cell": {"a": 3.03, "c": 8.708}, "sites": [["Mn", "1a", 0, 0, 0], ["Fe", "1d", 0.5, 0.5, 0.5], ["Al", "2g", 0, 0, 0.3519], ["Al", "2h", 0.5, 0.5, 0.1649]], "relaxed_in": "r²SCAN", "starting_structure": "a calculated one from the Open Quantum Materials Database", "slab": {"atoms": 24, "thickness_A": 17.4, "surface_cell": {"a": 4.29, "b": 4.29, "gamma": 90.0}}}, "ground_state": {"method": "r²SCAN", "program": "dft", "energy_above_hull_meV_per_atom": 35, "magnetic_order": "antiferromagnetic"}, "run_times": {"this_property": ["The learned potential PET-OMat, first guess at the structure, which DFT may not use (24 atoms): 11 s on 4 vCPUs (AMD EPYC).", "The learned potential PET-OMat, screening and relaxations of candidate slabs, 4 runs: from 49 s (at most 96 atoms, 1 face) to 2.3 min (at most 96 atoms, 9 faces) on 16 vCPUs, summing to 5.7 min.", "r²SCAN relaxation in a fixed cell (24 atoms, 81 k-points, spin-polarised, cell with vacuum, 5 steps): 68 s on 4 vCPUs (AMD EPYC 9R45).", "r²SCAN single point (24 atoms, 169 k-points, spin-polarised, cell with vacuum): 79 s on 4 vCPUs (AMD EPYC 9R45).", "r²SCAN single point (24 atoms, 676 k-points, spin-polarised): 4 s on one H100 GPU.", "r²SCAN relaxation in a fixed cell, 2 runs (96 atoms, spin-polarised, cell with vacuum): 3.1 min (12 k-points, 6 steps) and 8.3 min (18 k-points, 9 steps) on 16 vCPUs (Intel Xeon).", "r²SCAN single point, 4 runs (spin-polarised): from 2.8 min (24 atoms, 621 k-points) to 5.5 min (96 atoms, 36 k-points, cell with vacuum) on 16 vCPUs (Intel Xeon), summing to 15 min.", "Together these used 8.7 vCPU-hours and 4 s of an H100.", "These runs were for 3 cuts of its faces together."]}}